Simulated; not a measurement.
{"formula": "Zn2P2S6", "space_group": "C2/m", "property": "the gap and the moments in a hybrid functional", "method": {"name": "a hybrid functional, starting from the crystal as relaxed in r²SCAN+rVV10", "program": "dft", "settings": {"hybrid": "PBE0"}, "run_in": "PBE0", "as_run": ["The DFT code calculated the crystal as relaxed in r²SCAN+rVV10, with no atom moved, in PBE0, which has 25% exact exchange at every range, with the rest of exchange and correlation from PBE."], "in_general": "Bands and any moments are made self-consistent in the hybrid from the ground state's magnetic order, with atoms held and without spin–orbit coupling. The less a crystal screens, the more exact exchange it needs. In our tests against 125 nonmagnetic solids' measured gaps, HSE06 was mostly nearer where PBE0 gave under 5 eV, which averaged 0.5 too wide. PBE0 was nearer above. Beyond 6.5 eV both fell short. The DFT code gives the levels and the moments, and our own scripts find the band edges among them."}, "notes": ["The DFT code calculated the crystal as relaxed in r²SCAN+rVV10, with no atom moved, in PBE0, which has 25% exact exchange at every range, with the rest of exchange and correlation from PBE."], "structure": {"cell": {"a": 5.946, "b": 10.297, "c": 6.758, "beta": 106.93}, "sites": [["Zn", "4g", 0, 0.1674, 0], ["P", "4i", 0.4434, 0, 0.8303], ["S", "4i", 0.2505, 0, 0.2462], ["S", "8j", 0.2474, 0.3345, 0.2474]], "relaxed_in": "r²SCAN+rVV10", "starting_structure": "a calculated one from the Materials Project"}, "values": {"band_gap_by_PBE0_in_eV": 3.87}, "notes_on_the_results": {"notes": ["Band gap (PBE0): 3.87 eV, indirect, from a point near k = (0.33, 1, −0.4) to Γ. The least direct gap is 4.27 eV, at a point near k = (0.27, 1, −0.32). r²SCAN+rVV10's own gap is 2.51 eV, and its least direct gap is 2.82 eV. Here k is in the reciprocal axes of the conventional cell."]}, "run_times": {"this_calculation": ["PBE0 single point with band energies (10 atoms, 48 k-points, bands at 8 k-points): 18 s on 16 vCPUs (AMD EPYC)."]}}